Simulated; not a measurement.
{"series": "Core levels of the products of the adsorption of EtSH on the close-packed faces of bare metals", "what_changes": "the metal", "about": "These values are gathered from the members' own records, and the series may have further members that aren't given here. A pair of members is compared in the methods that have both. The methods disagree on it if two put it in opposite orders, each by more than any stated margin, and it's otherwise too close to tell if one is within that margin. Signs are counted likewise. A percentage is null where the mean size is within the margin. Agreement between methods doesn't show that they're right.", "quantities": [{"quantity": "S 2p3/2 binding energy from the Fermi level, in eV", "methods_and_checks": ["Plane-wave PAW DFT in VASP 6.6.1, as the difference of total energies with and without a core hole, corrected on a surface for the hole's periodic images. Each functional takes the same structure, which r²SCAN+rVV10 in our DFT code relaxed, mostly from a learned potential's proposal. Each element's binding energies are tied to one measured line, so the functionals' agreement on their size shows little, and it's their changes between members that test them. The runs have a frozen core, and on our test molecules r²SCAN's 2p shifts of Al, Si, P and S were on average 6 to 7% larger than all-electron PySCF's, by up to 0.6 eV, and some metals' were off by as large a share or more. A small shift whose initial- and final-state parts nearly cancel can be off by a larger one. A member with unlike atoms of an element gives the sort that its note names. Unless the quantity names an element, that atom can be of another element from one member to the next, as the one that binds comes first. Outside metals each face has its own zero, its vacuum level, so a change of binding energy between faces includes that of their potentials, and spectra wouldn't show it as it stands. Members can differ in their site and coverage, and their own records have the known errors."], "members": [{"member": "bare Ti(0001)", "note": "2p3/2 of S in C2H5S, bonded to C, and to 4 Ti of the surface; its sort is unchecked against measurements", "r²SCAN": 162.7, "RPBE": 162.73, "PBEsol": 162.8}, {"member": "bare Co(0001)", "note": "2p3/2 of S in C2H5S, bonded to C, and to 3 Co of the surface; its sort is unchecked against measurements", "r²SCAN": 162.17, "RPBE": 162.25, "PBEsol": 162.32}, {"member": "bare Ni(111)", "note": "2p3/2 of S in C2H5S, bonded to C, and to 3 Ni of the surface; its sort is unchecked against measurements", "r²SCAN": 162.3, "RPBE": 162.36, "PBEsol": 162.43}, {"member": "bare Rh(111)", "note": "2p3/2 of S in C2H5S, bonded to C, and to 3 Rh of the surface; its sort is unchecked against measurements", "r²SCAN": 162.87, "RPBE": 162.92, "PBEsol": 162.99}, {"member": "bare Ta(110)", "note": "2p3/2 of S in C2H5S, bonded to C, and to 4 Ta of the surface; its sort is unchecked against measurements", "r²SCAN": 163.04, "RPBE": 163.1, "PBEsol": 163.14}], "agreement": {"margin": 0.1, "all methods": {"on_each_member's_sign": {"agree": 5, "disagree": 0}, "on_each_pair's_order": {"agree": 10, "disagree": 0}}, "RPBE against r²SCAN": {"on_each_member's_sign": {"agree": 5, "disagree": 0}, "on_each_pair's_order": {"agree": 10, "disagree": 0}, "mean_difference": 0.056, "mean_absolute_difference_as_percent_of_the_mean_size": 0.0, "mean_absolute_difference_in_changes_between_members_as_percent_of_their_mean_size": 4.8}, "PBEsol against r²SCAN": {"on_each_member's_sign": {"agree": 5, "disagree": 0}, "on_each_pair's_order": {"agree": 10, "disagree": 0}, "mean_difference": 0.12, "mean_absolute_difference_as_percent_of_the_mean_size": 0.1, "mean_absolute_difference_in_changes_between_members_as_percent_of_their_mean_size": 5.6}}}, {"quantity": "shift from free EtSH's S bonded to H and C, in eV", "methods_and_checks": ["Plane-wave PAW DFT in VASP 6.6.1, as the difference of total energies with and without a core hole, corrected on a surface for the hole's periodic images. Each functional takes the same structure, which r²SCAN+rVV10 in our DFT code relaxed, mostly from a learned potential's proposal. Each element's binding energies are tied to one measured line, so the functionals' agreement on their size shows little, and it's their changes between members that test them. The runs have a frozen core, and on our test molecules r²SCAN's 2p shifts of Al, Si, P and S were on average 6 to 7% larger than all-electron PySCF's, by up to 0.6 eV, and some metals' were off by as large a share or more. A small shift whose initial- and final-state parts nearly cancel can be off by a larger one. A member with unlike atoms of an element gives the sort that its note names. Unless the quantity names an element, that atom can be of another element from one member to the next, as the one that binds comes first. Outside metals each face has its own zero, its vacuum level, so a change of binding energy between faces includes that of their potentials, and spectra wouldn't show it as it stands. Members can differ in their site and coverage, and their own records have the known errors."], "members": [{"member": "bare Ti(0001)", "note": "2p3/2 of S in C2H5S, bonded to C, and to 4 Ti of the surface; counted from free EtSH's S bonded to H and C; its sort is unchecked against measurements", "r²SCAN": -1.92, "RPBE": -2.12, "PBEsol": -1.92}, {"member": "bare Co(0001)", "note": "2p3/2 of S in C2H5S, bonded to C, and to 3 Co of the surface; counted from free EtSH's S bonded to H and C; its sort is unchecked against measurements", "r²SCAN": -1.99, "RPBE": -2.13, "PBEsol": -1.79}, {"member": "bare Ni(111)", "note": "2p3/2 of S in C2H5S, bonded to C, and to 3 Ni of the surface; counted from free EtSH's S bonded to H and C; its sort is unchecked against measurements", "r²SCAN": -1.93, "RPBE": -1.89, "PBEsol": -1.47}, {"member": "bare Rh(111)", "note": "2p3/2 of S in C2H5S, bonded to C, and to 3 Rh of the surface; counted from free EtSH's S bonded to H and C; its sort is unchecked against measurements", "r²SCAN": -1.17, "RPBE": -1.27, "PBEsol": -0.94}, {"member": "bare Ta(110)", "note": "2p3/2 of S in C2H5S, bonded to C, and to 4 Ta of the surface; counted from free EtSH's S bonded to H and C; its sort is unchecked against measurements", "r²SCAN": -1.24, "RPBE": -1.4, "PBEsol": -1.19}], "agreement": {"margin": 0.1, "all methods": {"on_each_member's_sign": {"agree": 5, "disagree": 0}, "on_each_pair's_order": {"agree": 6, "disagree": 0, "too_close_to_tell": 4}}, "RPBE against r²SCAN": {"on_each_member's_sign": {"agree": 5, "disagree": 0}, "on_each_pair's_order": {"agree": 6, "disagree": 0, "too_close_to_tell": 4}, "mean_difference": -0.112, "mean_absolute_difference_as_percent_of_the_mean_size": 7.8, "mean_absolute_difference_in_changes_between_members_as_percent_of_their_mean_size": 23.2}, "PBEsol against r²SCAN": {"on_each_member's_sign": {"agree": 5, "disagree": 0}, "on_each_pair's_order": {"agree": 6, "disagree": 0, "too_close_to_tell": 4}, "mean_difference": 0.188, "mean_absolute_difference_as_percent_of_the_mean_size": 11.4, "mean_absolute_difference_in_changes_between_members_as_percent_of_their_mean_size": 47.2}}}, {"quantity": "C 1s binding energy from the Fermi level, in eV", "methods_and_checks": ["Plane-wave PAW DFT in VASP 6.6.1, as the difference of total energies with and without a core hole, corrected on a surface for the hole's periodic images. Each functional takes the same structure, which r²SCAN+rVV10 in our DFT code relaxed, mostly from a learned potential's proposal. Each element's binding energies are tied to one measured line, so the functionals' agreement on their size shows little, and it's their changes between members that test them. The runs have a frozen core, and on our test molecules r²SCAN's 2p shifts of Al, Si, P and S were on average 6 to 7% larger than all-electron PySCF's, by up to 0.6 eV, and some metals' were off by as large a share or more. A small shift whose initial- and final-state parts nearly cancel can be off by a larger one. A member with unlike atoms of an element gives the sort that its note names. Unless the quantity names an element, that atom can be of another element from one member to the next, as the one that binds comes first. Outside metals each face has its own zero, its vacuum level, so a change of binding energy between faces includes that of their potentials, and spectra wouldn't show it as it stands. Members can differ in their site and coverage, and their own records have the known errors."], "members": [{"member": "bare Ti(0001)", "note": "1s of C in C2H5S, bonded to 2 H, C and S; its sort is unchecked against measurements", "r²SCAN": 285.03, "RPBE": 285.04, "PBEsol": 285.09}, {"member": "bare Co(0001)", "note": "1s of C in C2H5S, bonded to 2 H, C and S; its sort is unchecked against measurements", "r²SCAN": 284.9, "RPBE": 284.84, "PBEsol": 284.85}, {"member": "bare Ni(111)", "note": "1s of C in C2H5S, bonded to 2 H, C and S; its sort is unchecked against measurements", "r²SCAN": 284.92, "RPBE": 284.86, "PBEsol": 284.88}, {"member": "bare Rh(111)", "note": "1s of C in C2H5S, bonded to 2 H, C and S; its sort is unchecked against measurements", "r²SCAN": 284.91, "RPBE": 284.9, "PBEsol": 284.92}, {"member": "bare Ta(110)", "note": "1s of C in C2H5S, bonded to 2 H, C and S; its sort is unchecked against measurements", "r²SCAN": 285.0, "RPBE": 285.03, "PBEsol": 285.05}], "agreement": {"margin": 0.1, "all methods": {"on_each_member's_sign": {"agree": 5, "disagree": 0}, "on_each_pair's_order": {"agree": 3, "disagree": 0, "too_close_to_tell": 7}}, "RPBE against r²SCAN": {"on_each_member's_sign": {"agree": 5, "disagree": 0}, "on_each_pair's_order": {"agree": 3, "disagree": 0, "too_close_to_tell": 7}, "mean_difference": -0.018, "mean_absolute_difference_as_percent_of_the_mean_size": 0.0, "mean_absolute_difference_in_changes_between_members_as_percent_of_their_mean_size": null}, "PBEsol against r²SCAN": {"on_each_member's_sign": {"agree": 5, "disagree": 0}, "on_each_pair's_order": {"agree": 3, "disagree": 0, "too_close_to_tell": 7}, "mean_difference": 0.006, "mean_absolute_difference_as_percent_of_the_mean_size": 0.0, "mean_absolute_difference_in_changes_between_members_as_percent_of_their_mean_size": null}}}, {"quantity": "shift from free EtSH's C bonded to 2 H, C and S, in eV", "methods_and_checks": ["Plane-wave PAW DFT in VASP 6.6.1, as the difference of total energies with and without a core hole, corrected on a surface for the hole's periodic images. Each functional takes the same structure, which r²SCAN+rVV10 in our DFT code relaxed, mostly from a learned potential's proposal. Each element's binding energies are tied to one measured line, so the functionals' agreement on their size shows little, and it's their changes between members that test them. The runs have a frozen core, and on our test molecules r²SCAN's 2p shifts of Al, Si, P and S were on average 6 to 7% larger than all-electron PySCF's, by up to 0.6 eV, and some metals' were off by as large a share or more. A small shift whose initial- and final-state parts nearly cancel can be off by a larger one. A member with unlike atoms of an element gives the sort that its note names. Unless the quantity names an element, that atom can be of another element from one member to the next, as the one that binds comes first. Outside metals each face has its own zero, its vacuum level, so a change of binding energy between faces includes that of their potentials, and spectra wouldn't show it as it stands. Members can differ in their site and coverage, and their own records have the known errors."], "members": [{"member": "bare Ti(0001)", "note": "1s of C in C2H5S, bonded to 2 H, C and S; counted from free EtSH's C bonded to 2 H, C and S; its sort is unchecked against measurements", "r²SCAN": -1.95, "RPBE": -2.12, "PBEsol": -2.0}, {"member": "bare Co(0001)", "note": "1s of C in C2H5S, bonded to 2 H, C and S; counted from free EtSH's C bonded to 2 H, C and S; its sort is unchecked against measurements", "r²SCAN": -1.63, "RPBE": -1.85, "PBEsol": -1.62}, {"member": "bare Ni(111)", "note": "1s of C in C2H5S, bonded to 2 H, C and S; counted from free EtSH's C bonded to 2 H, C and S; its sort is unchecked against measurements", "r²SCAN": -1.69, "RPBE": -1.7, "PBEsol": -1.38}, {"member": "bare Rh(111)", "note": "1s of C in C2H5S, bonded to 2 H, C and S; counted from free EtSH's C bonded to 2 H, C and S; its sort is unchecked against measurements", "r²SCAN": -1.5, "RPBE": -1.6, "PBEsol": -1.38}, {"member": "bare Ta(110)", "note": "1s of C in C2H5S, bonded to 2 H, C and S; counted from free EtSH's C bonded to 2 H, C and S; its sort is unchecked against measurements", "r²SCAN": -1.65, "RPBE": -1.78, "PBEsol": -1.65}], "agreement": {"margin": 0.1, "all methods": {"on_each_member's_sign": {"agree": 5, "disagree": 0}, "on_each_pair's_order": {"agree": 6, "disagree": 0, "too_close_to_tell": 4}}, "RPBE against r²SCAN": {"on_each_member's_sign": {"agree": 5, "disagree": 0}, "on_each_pair's_order": {"agree": 6, "disagree": 0, "too_close_to_tell": 4}, "mean_difference": -0.126, "mean_absolute_difference_as_percent_of_the_mean_size": 7.5, "mean_absolute_difference_in_changes_between_members_as_percent_of_their_mean_size": 51.0}, "PBEsol against r²SCAN": {"on_each_member's_sign": {"agree": 5, "disagree": 0}, "on_each_pair's_order": {"agree": 6, "disagree": 0, "too_close_to_tell": 4}, "mean_difference": 0.078, "mean_absolute_difference_as_percent_of_the_mean_size": 5.8, "mean_absolute_difference_in_changes_between_members_as_percent_of_their_mean_size": 87.5}}}, {"quantity": "shift from free EtSH's C bonded to 3 H and C, in eV", "methods_and_checks": ["Plane-wave PAW DFT in VASP 6.6.1, as the difference of total energies with and without a core hole, corrected on a surface for the hole's periodic images. Each functional takes the same structure, which r²SCAN+rVV10 in our DFT code relaxed, mostly from a learned potential's proposal. Each element's binding energies are tied to one measured line, so the functionals' agreement on their size shows little, and it's their changes between members that test them. The runs have a frozen core, and on our test molecules r²SCAN's 2p shifts of Al, Si, P and S were on average 6 to 7% larger than all-electron PySCF's, by up to 0.6 eV, and some metals' were off by as large a share or more. A small shift whose initial- and final-state parts nearly cancel can be off by a larger one. A member with unlike atoms of an element gives the sort that its note names. Unless the quantity names an element, that atom can be of another element from one member to the next, as the one that binds comes first. Outside metals each face has its own zero, its vacuum level, so a change of binding energy between faces includes that of their potentials, and spectra wouldn't show it as it stands. Members can differ in their site and coverage, and their own records have the known errors."], "members": [{"member": "bare Ti(0001)", "note": "1s of C in C2H5S, bonded to 3 H and C; counted from free EtSH's C bonded to 3 H and C; its sort is unchecked against measurements", "r²SCAN": -1.08, "RPBE": -1.24, "PBEsol": -1.17}, {"member": "bare Co(0001)", "note": "1s of C in C2H5S, bonded to 3 H and C; counted from free EtSH's C bonded to 3 H and C; its own record has a doubt; its sort is unchecked against measurements. With a hole in every cell the work function is under 2 eV, so the species probably draws too many electrons.", "r²SCAN": -1.07, "RPBE": -1.22, "PBEsol": -1.05}, {"member": "bare Ni(111)", "note": "1s of C in C2H5S, bonded to 3 H and C; counted from free EtSH's C bonded to 3 H and C; its own record has a doubt; its sort is unchecked against measurements. With a hole in every cell the work function is under 2 eV, so the species probably draws too many electrons.", "r²SCAN": -1.09, "RPBE": -1.1, "PBEsol": -0.84}, {"member": "bare Rh(111)", "note": "1s of C in C2H5S, bonded to 3 H and C; counted from free EtSH's C bonded to 3 H and C; its sort is unchecked against measurements", "r²SCAN": -0.87, "RPBE": -0.97, "PBEsol": -0.83}, {"member": "bare Ta(110)", "note": "1s of C in C2H5S, bonded to 3 H and C; counted from free EtSH's C bonded to 3 H and C; its sort is unchecked against measurements", "r²SCAN": -0.88, "RPBE": -1.01, "PBEsol": -0.94}], "agreement": {"margin": 0.1, "all methods": {"on_each_member's_sign": {"agree": 5, "disagree": 0}, "on_each_pair's_order": {"agree": 4, "disagree": 0, "too_close_to_tell": 6}}, "RPBE against r²SCAN": {"on_each_member's_sign": {"agree": 5, "disagree": 0}, "on_each_pair's_order": {"agree": 5, "disagree": 0, "too_close_to_tell": 5}, "mean_difference": -0.11, "mean_absolute_difference_as_percent_of_the_mean_size": 11.0, "mean_absolute_difference_in_changes_between_members_as_percent_of_their_mean_size": 54.7}, "PBEsol against r²SCAN": {"on_each_member's_sign": {"agree": 5, "disagree": 0}, "on_each_pair's_order": {"agree": 4, "disagree": 0, "too_close_to_tell": 6}, "mean_difference": 0.032, "mean_absolute_difference_as_percent_of_the_mean_size": 9.2, "mean_absolute_difference_in_changes_between_members_as_percent_of_their_mean_size": 121.9}}}, {"quantity": "shift from the substrate's own line, of a surface atom that the species has changed, in eV", "methods_and_checks": ["Plane-wave PAW DFT in VASP 6.6.1, as the difference of total energies with and without a core hole, corrected on a surface for the hole's periodic images. Each functional takes the same structure, which r²SCAN+rVV10 in our DFT code relaxed, mostly from a learned potential's proposal. Each element's binding energies are tied to one measured line, so the functionals' agreement on their size shows little, and it's their changes between members that test them. The runs have a frozen core, and on our test molecules r²SCAN's 2p shifts of Al, Si, P and S were on average 6 to 7% larger than all-electron PySCF's, by up to 0.6 eV, and some metals' were off by as large a share or more. A small shift whose initial- and final-state parts nearly cancel can be off by a larger one. A member with unlike atoms of an element gives the sort that its note names. Unless the quantity names an element, that atom can be of another element from one member to the next, as the one that binds comes first. Outside metals each face has its own zero, its vacuum level, so a change of binding energy between faces includes that of their potentials, and spectra wouldn't show it as it stands. Members can differ in their site and coverage, and their own records have the known errors."], "members": [{"member": "bare Ti(0001)", "note": "2p3/2 of surface Ti bonded to H and 9 Ti, and to S of the species; its sort is unchecked against measurements", "r²SCAN": -0.17, "RPBE": -0.14, "PBEsol": -0.15}, {"member": "bare Co(0001)", "note": "2p3/2 of surface Co bonded to 9 Co, and to S of the species; its own record has a doubt; its sort is unchecked against measurements", "r²SCAN": -0.09, "RPBE": -0.11, "PBEsol": -0.12}, {"member": "bare Ni(111)", "note": "2p3/2 of surface Ni bonded to 9 Ni, and to S of the species; its own record has a doubt; its sort is unchecked against measurements", "r²SCAN": -0.04, "RPBE": -0.05, "PBEsol": -0.05}, {"member": "bare Rh(111)", "note": "3d5/2 of surface Rh bonded to 9 Rh, and to S of the species; its sort is unchecked against measurements", "r²SCAN": -0.17, "RPBE": -0.19, "PBEsol": -0.2}, {"member": "bare Ta(110)", "note": "4f7/2 of surface Ta bonded to 10 Ta, and to S of the species; its sort is unchecked against measurements", "r²SCAN": 0.41, "RPBE": 0.37, "PBEsol": 0.37}], "agreement": {"margin": 0.1, "all methods": {"on_each_member's_sign": {"agree": 3, "disagree": 0, "too_close_to_tell": 2}, "on_each_pair's_order": {"agree": 5, "disagree": 0, "too_close_to_tell": 5}}, "RPBE against r²SCAN": {"on_each_member's_sign": {"agree": 3, "disagree": 0, "too_close_to_tell": 2}, "on_each_pair's_order": {"agree": 5, "disagree": 0, "too_close_to_tell": 5}, "mean_difference": -0.012, "mean_absolute_difference_as_percent_of_the_mean_size": 13.6, "mean_absolute_difference_in_changes_between_members_as_percent_of_their_mean_size": 11.6}, "PBEsol against r²SCAN": {"on_each_member's_sign": {"agree": 3, "disagree": 0, "too_close_to_tell": 2}, "on_each_pair's_order": {"agree": 5, "disagree": 0, "too_close_to_tell": 5}, "mean_difference": -0.018, "mean_absolute_difference_as_percent_of_the_mean_size": 14.8, "mean_absolute_difference_in_changes_between_members_as_percent_of_their_mean_size": 10.9}}}]}